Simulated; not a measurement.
{"formula": "KUWO6", "space_group": "Imma", "property": "band gap", "method": {"name": "HSE06, without phonons or spin–orbit coupling", "program": "dft", "known_error": "We have no test on such magnets, and in our tests on four magnetic dioxides of actinides HSE06 missed the measured gap by 0.3 eV on average."}, "notes": ["Whether the gap is direct is judged in the zone of the magnetic cell, which is twice as large as the crystal's primitive cell and folds its bands.", "Spin–orbit coupling, which is left out, splits a partly filled f shell, and may change this gap markedly.", "The remaining notes are on the crystal's structure and ground state.", "The ground state's moments on uranium are the spins alone, without the orbital moments that spin–orbit coupling brings. The real moments on uranium, and their order, may be quite different, or they may vanish.", "r²SCAN+U can choose the wrong magnetic order, or give one to a crystal that really has none."], "caution": "The crystal's structure or ground state is in some doubt; see the notes after the results.", "structure": {"cell": {"a": 7.398, "b": 7.738, "c": 10.869}, "sites": [["K", "4e", 0, 0.25, 0.6509], ["U", "4a", 0, 0, 0], ["W", "4c", 0.25, 0.25, 0.25], ["O", "4e", 0, 0.25, 0.2947], ["O", "4e", 0, 0.25, 0.9191], ["O", "16j", 0.205, 0.074, 0.131]], "relaxed_in": "r²SCAN+U (U = 1 eV on uranium and 3 eV on W)", "starting_structure": "a calculated one from the Alexandria database"}, "values": {"band_gap_eV": 2.53, "gap_type": "direct", "least_direct_gap_eV": 2.53, "band_gap_with_spin_orbit_eV": null, "sizes_of_the_largest_moments_within_atomic_spheres_μB": {"U": 0.88}}, "ground_state": {"method": "r²SCAN+U", "program": "dft", "energy_above_hull_meV_per_atom": 60, "band_gap_eV": 1.56, "band_gap_with_spin_orbit_eV": 1.31, "magnetic_order": "antiferromagnetic"}, "notes_on_the_results": {"notes": ["HSE06 with spin–orbit coupling isn't set up here for magnets. The change that the coupling makes in r²SCAN+U would leave a gap of 2.27 eV, but what it does to this partly filled shell there needn't hold in HSE06.", "The remaining notes are on the crystal's structure and ground state.", "The ground state's band edges weren't searched for again with spin–orbit coupling, so its gap with that may be too wide."]}, "run_times": {"this_property": ["HSE06 single point with band energies, 2 runs (36 atoms, 18 k-points, bands at 7 k-points, spin-polarised): 9.9 to 11 min each on 32 vCPUs (Intel Xeon).", "PBEsol+U single point, 2 runs (36 atoms, 4 k-points, spin-polarised): 49 to 54 s each on 4 vCPUs (Intel Xeon).", "PBEsol+U search for the lowest filling of the orbitals (36 atoms, 4 k-points, spin-polarised, light settings): 1.9 min on 4 vCPUs (Intel Xeon).", "Together these used 11 vCPU-hours."]}}